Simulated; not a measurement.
{"formula": "MoTe2", "space_group": "P-6m2", "property": "band gap under pressure", "method": {"name": "r²SCAN+rVV10, from cells of slightly less and more volume with the shape and atoms relaxed, at 0 K", "program": "dft", "known_error": "In our tests of r²SCAN on nine mostly stiff crystals without moments, the gap's dE/d ln V was on average 1.0 eV from the measured one and its dE/dP 7 meV per GPa, though a soft crystal's error per GPa can be many times that."}, "notes": ["Its molecules, chains or layers are only weakly bound to one another, so the modulus, and any slope per GPa, is rough.", "The slopes leave out spin–orbit coupling, which can change them.", "The remaining notes are on the crystal's structure and ground state.", "Without spin–orbit coupling, a narrow gap in r²SCAN+rVV10 of a compound of Sb, Te, Hg or Tl can be too wide as well as too narrow.", "With spin–orbit coupling a gap in r²SCAN+rVV10 is usually too narrow, so it needn't be nearer the real one than the gap without."], "caution": "Some of these results are doubtful; see the notes after them.", "values": {"gap_slope_with_pressure_meV_per_GPa": null, "gap_slope_with_log_volume_eV": null, "least_direct_gap_slope_with_log_volume_eV": -0.91, "hydrostatic_bulk_modulus_GPa": 24.0}, "measured": ["Measured on MoTe2 (P63/mmc): bulk modulus 39.41 GPa (powder, synchrotron X-ray diffraction in a diamond anvil cell).", "Measured on MoTe2 (P63/mmc): bulk modulus 39.4 GPa (by x-ray diffraction under pressure, on a powder)."], "structure": {"cell": {"a": 3.537, "c": 7.83}, "sites": [["Mo", "1a", 0, 0, 0], ["Te", "2h", "1/3", "2/3", 0.2294]], "relaxed_in": "r²SCAN+rVV10", "starting_structure": "a calculated one from the Alexandria database"}, "ground_state": {"method": "r²SCAN+rVV10", "program": "dft", "energy_above_hull_meV_per_atom": 34, "band_gap_eV": 1.1, "band_gap_with_spin_orbit_eV": 0.98, "magnetic_order": "none"}, "notes_on_the_results": {"notes": ["With 2% less and more volume (steps of 0.02 in ln V), and the shape and atoms relaxed, the pressure changes by +0.56 and −0.40 GPa, which is a bulk modulus of 24.0 GPa. Each 1% of volume changes a by 0.13% and c by 0.73%.", "The r²SCAN+rVV10 gap changes by −37 meV when squeezed and by +27 meV when stretched. Those make no single slope, as the bottom of the conduction bands moves to another k-point when stretched. The squeezed side alone gives a dE/d ln V of 1.83 eV and the stretched side 1.34, and neither counts as a result.", "The least direct gap changes by +18 meV when squeezed and by −19 meV when stretched, so its dE/d ln V is −0.91 eV and its dE/dP is 38.1 meV per GPa.", "In this method a strain lowers the structure's energy, so it is mechanically unstable, and these results are for it with its symmetry kept.", "A slope of under 1 eV in the volume is within the method's error, so even its sign is unsure.", "The remaining notes are on the crystal's structure and ground state.", "The crystal lies 34 meV per atom above another structure of this formula, a measured one (COD 9009147) in space group P6_3/mmc."]}, "run_times": {"this_property": ["r²SCAN+rVV10 relaxation in a fixed cell, 5 runs (3 atoms, 605 k-points): from 11 s (1 step) to 20 s (3 steps) on 4 vCPUs (AMD EPYC), summing to 72 s.", "r²SCAN+rVV10 single point with band energies, 3 runs (3 atoms, 147 k-points, bands at 40 k-points): 9 to 10 s each on 4 vCPUs (AMD EPYC), summing to 28 s.", "Together these used 6.7 vCPU-minutes."]}}